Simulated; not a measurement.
{"formula": "Ag3AuTe2", "space_group": "I4_132", "property": "infrared spectrum", "method": {"name": "r²SCAN, from the harmonic vibrations at Γ and the Born charges", "program": "dft", "known_error": "In our tests of r²SCAN on 200 measured infrared and Raman lines of 41 crystals, half of the frequencies were within 1.6% and nine in ten within 7%, soft ones worst, but no intensity was compared with a measurement."}, "notes": ["Only a few kinds of bond are examined in naming a mode's motion, so it may also stretch others.", "The lines are at their harmonic, transverse frequencies. Stability away from Γ wasn't calculated. Intensities are areas, averaged over directions and for a mole of the formula as it's written. A relative one has the largest as 100, and is null where symmetry forbids the line. Only the main shares of the kinetic energy are given.", "The remaining notes are on the crystal's structure and ground state.", "The ground state's band edges weren't searched for again with spin–orbit coupling, so its gap with that may be too wide. The ground state's two gaps alone don't show whether spin–orbit coupling has inverted the bands.", "r²SCAN puts Cu's and Ag's filled d levels too high, so such a compound's gap is typically 0.6 to 1.1 eV too narrow, and can close."], "caution": "Some of these results are doubtful; see the notes after them.", "values": {"infrared_active_lines": 9, "strongest_line_cm-1": 83, "its_intensity_km_per_mol": 316, "total_intensity_km_per_mol": 527, "highest_polar_longitudinal_frequency_cm-1": 180, "lines": [{"frequency_cm-1": 22, "symmetry": "T2", "relative_intensity": null, "raman_active": true, "kinetic_energy": "Ag 41%, Au 39%, Te 20%"}, {"frequency_cm-1": 24, "symmetry": "T1", "relative_intensity": 7, "raman_active": false, "kinetic_energy": "Te 49%, Ag 48%"}, {"frequency_cm-1": 28, "symmetry": "E", "relative_intensity": null, "raman_active": true, "kinetic_energy": "Ag 50%, Te 26%, Au 24%"}, {"frequency_cm-1": 32, "symmetry": "T1", "relative_intensity": 0, "raman_active": false, "kinetic_energy": "Te 51%, Au 39%", "motion": "shifts AuTe₂ groups"}, {"frequency_cm-1": 35, "symmetry": "A2", "relative_intensity": null, "raman_active": false, "kinetic_energy": "Te 53%, Au 46%", "motion": "shifts AuTe₂ groups"}, {"frequency_cm-1": 40, "symmetry": "E", "relative_intensity": null, "raman_active": true, "kinetic_energy": "Au 49%, Ag 31%, Te 20%"}, {"frequency_cm-1": 45, "symmetry": "T2", "relative_intensity": null, "raman_active": true, "kinetic_energy": "Ag 76%"}, {"frequency_cm-1": 45, "symmetry": "T2", "relative_intensity": null, "raman_active": true, "kinetic_energy": "Ag 51%, Au 30%, Te 19%"}, {"frequency_cm-1": 47, "symmetry": "T1", "relative_intensity": 2, "raman_active": false, "kinetic_energy": "Au 59%, Ag 27%", "motion": "bends AuTe₂ groups"}, {"frequency_cm-1": 52, "symmetry": "T1", "relative_intensity": 0, "raman_active": false, "kinetic_energy": "Ag 93%"}, {"frequency_cm-1": 59, "symmetry": "A1", "relative_intensity": null, "raman_active": true, "kinetic_energy": "Ag 99%"}, {"frequency_cm-1": 65, "symmetry": "A2", "relative_intensity": null, "raman_active": false, "kinetic_energy": "Ag 98%"}, {"frequency_cm-1": 66, "symmetry": "E", "relative_intensity": null, "raman_active": true, "kinetic_energy": "Ag 57%, Te 37%", "motion": "stretches Ag–Te"}, {"frequency_cm-1": 66, "symmetry": "T1", "relative_intensity": 17, "raman_active": false, "kinetic_energy": "Ag 87%", "motion": "stretches Ag–Te"}, {"frequency_cm-1": 69, "symmetry": "T2", "relative_intensity": null, "raman_active": true, "kinetic_energy": "Ag 76%, Au 18%"}, {"frequency_cm-1": 74, "symmetry": "E", "relative_intensity": null, "raman_active": true, "kinetic_energy": "Ag 59%, Au 21%, Te 20%", "motion": "stretches Ag–Te"}, {"frequency_cm-1": 78, "symmetry": "T2", "relative_intensity": null, "raman_active": true, "kinetic_energy": "Ag 97%", "motion": "stretches Ag–Te"}, {"frequency_cm-1": 81, "symmetry": "T1", "relative_intensity": 3, "raman_active": false, "kinetic_energy": "Ag 88%", "motion": "stretches Ag–Te"}, {"frequency_cm-1": 83, "symmetry": "T1", "relative_intensity": 100, "raman_active": false, "kinetic_energy": "Ag 58%, Te 35%", "motion": "stretches Ag–Te"}, {"frequency_cm-1": 89, "symmetry": "T2", "relative_intensity": null, "raman_active": true, "kinetic_energy": "Ag 87%"}, {"frequency_cm-1": 103, "symmetry": "T1", "relative_intensity": 26, "raman_active": false, "kinetic_energy": "Te 53%, Ag 47%", "motion": "stretches Ag–Te"}, {"frequency_cm-1": 118, "symmetry": "E", "relative_intensity": null, "raman_active": true, "kinetic_energy": "Te 96%", "motion": "stretches Ag–Te"}, {"frequency_cm-1": 120, "symmetry": "T2", "relative_intensity": null, "raman_active": true, "kinetic_energy": "Te 54%, Ag 46%", "motion": "stretches Ag–Te"}, {"frequency_cm-1": 121, "symmetry": "T2", "relative_intensity": null, "raman_active": true, "kinetic_energy": "Te 78%, Ag 21%", "motion": "stretches Ag–Te"}, {"frequency_cm-1": 140, "symmetry": "T2", "relative_intensity": null, "raman_active": true, "kinetic_energy": "Te 94%", "motion": "stretches Au–Te symmetrically"}, {"frequency_cm-1": 143, "symmetry": "A1", "relative_intensity": null, "raman_active": true, "kinetic_energy": "Te 99%", "motion": "stretches Au–Te symmetrically"}, {"frequency_cm-1": 178, "symmetry": "A2", "relative_intensity": null, "raman_active": false, "kinetic_energy": "Au 52%, Te 47%", "motion": "stretches Au–Te antisymmetrically"}, {"frequency_cm-1": 179, "symmetry": "T1", "relative_intensity": 11, "raman_active": false, "kinetic_energy": "Au 52%, Te 47%", "motion": "stretches Au–Te antisymmetrically"}]}, "structure": {"cell": {"a": 10.468}, "sites": [["Ag", "24f", 0.3569, 0, 0.25], ["Au", "8a", 0.125, 0.125, 0.125], ["Te", "16e", 0.2705, 0.2705, 0.2705]], "relaxed_in": "r²SCAN", "starting_structure": "a measured one from the Crystallography Open Database"}, "ground_state": {"method": "r²SCAN", "program": "dft", "energy_above_hull_meV_per_atom": 1, "magnetic_order": "none"}, "notes_on_the_results": {"notes": ["By symmetry, the optical modes are 2A1 + 5E + 9T2, seen in Raman spectra alone; 9T1, seen in infrared spectra alone; and 3A2, seen in neither.", "The Born charges, as means over directions and each element's atoms, are 1.51 for Ag, 0.55 for Au and −2.53 for Te. A line's dipole needn't follow from the mean Born charges, since their principal values run from 1.16 to 1.81 for Ag, from 0.11 to 1.41 for Au and from −3.08 to −1.43 for Te. A flat surface's strongest phonon polariton, at which the permittivity is −1, lies at 109 cm⁻¹, and most of its motion is that of lines of higher frequency than the one at 83 cm⁻¹.", "Spin–orbit coupling may invert the bands, and these values, which leave it out, could then be far off.", "The remaining notes are on the crystal's structure and ground state.", "Learned potentials relaxed some other structures of this formula and put them higher, and DFT didn't calculate them, so one may still be lower."]}, "run_times": {"this_property": ["r²SCAN DFPT Γ-point phonons, permittivity and Born charges with their ground state (24 atoms, 4×4×4 k-mesh, 7×7×7 k-mesh for the density and further k-points of its own for the field's response): 2.7 min on 16 vCPUs (AMD EPYC).", "r²SCAN DFPT Γ-point phonons with their ground state (24 atoms, 7×7×7 k-mesh): 17 min on 16 vCPUs (Intel Xeon).", "Together these used 5.1 vCPU-hours."]}}